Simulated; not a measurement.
{"formula": "Ba2Pd3P3", "space_group": "Immm", "property": "Bader charges", "method": {"name": "r²SCAN, with Bader's analysis of the density", "program": "our DFT code", "known_error": "In our tests on over 100 crystals, our DFT code's and VASP's mean charges of an element differed by 0.01 e in the median, and by about 0.3 e at most, in perchlorates, where our DFT code's match a calculation with all the electrons."}, "notes": ["Sites are numbered by element in the order of the structure's list, and are given only where an element's atoms differ by 0.05 e or more.", "A Bader charge is not an oxidation state: in a salt it's usually smaller, and in an alloy it also counts how the atoms share the space.", "Our own script averages the atoms' charges, and gives any maximum of the density on a bond between two like atoms of a non-metal or metalloid to those atoms.", "Electrons between the atoms, as in an electride, count as an atom's unless the density has a maximum there."], "structure": {"cell": {"a": 4.315, "b": 4.447, "c": 34.651}, "sites": [["Ba", "4i", 0, 0, 0.177], ["Ba", "4j", 0.5, 0, 0.0735], ["Pd", "2a", 0, 0, 0], ["Pd", "2c", 0.5, 0.5, 0], ["Pd", "4j", 0.5, 0, 0.2508], ["Pd", "4j", 0.5, 0, 0.3907], ["P", "4i", 0, 0, 0.2868], ["P", "4i", 0, 0, 0.353], ["P", "4j", 0.5, 0, 0.462]], "relaxed_in": "r²SCAN", "starting_structure": "a calculated one, made by putting other elements into a structure from the Materials Project or the Crystallography Open Database and relaxing it with the learned potential PET-OMat"}, "values": {"mean_charges_e": {"Ba": 1.29, "Pd": -0.27, "P": -0.59}, "charges_of_unlike_sites_e": {"Pd1": -0.18, "Pd2": -0.18, "Pd3": -0.17, "Pd4": -0.46, "P1": -0.42, "P2": -0.81, "P3": -0.54}, "mean_basin_volumes_Å3": {"Ba": 23.8, "Pd": 19.8, "P": 19.8}}, "ground_state": {"method": "r²SCAN", "program": "our DFT code", "energy_above_hull_meV_per_atom": 35, "magnetic_order": "none"}, "run_times": {"this_property": ["Our DFT code, r²SCAN single point with Bader charges (16 atoms, 256 k-points): 24 s on 16 vCPUs (Intel Xeon)."]}}